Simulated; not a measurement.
{"material": "amorphous Ni₅₀B₃₈Ta₁₂", "nominal_atomic_percent": {"B": 38.0, "Ni": 50.0, "Ta": 12.0}, "how_its_cells_were_made": "The learned potential PET-MAD-S 1.6 cooled 6 melts of about 100 atoms (starting temperature 3200 to 3900 K) at 89 to 110 K/ps, with its pressure corrected to DFT's, to 45% of their starting temperature, and then to 300 K in a few ps. VASP, in r²SCAN at one k-point, without spin, then relaxed each glass's atoms and volume at 0 K. So fast a quench leaves more disorder than a real glass has, and the composition may really crystallise or unmix.", "cells": 6, "density": {"method": "The volume that VASP's r²SCAN gave after the learned potential's quench.", "known_error": "Against 31 measured amorphous metals it was 3% high on average, and its root-mean-square error in a change was 9%.", "g_per_cm3": 9.54}, "resistivity": {"method": "Calculated by the Kubo–Greenwood formula, in r²SCAN without spin, by our plane-wave PAW DFT code, at 500 eV on a shifted 3×3×3 mesh. The formula's delta function is broadened to a half-width of 0.1 eV at 1/e of its height. The cells' conductivities are averaged over the axes and then over the cells. The structure is VASP's relaxed one, with no thermal motion, so the temperature enters only by the Fermi function. Spin–orbit coupling, localisation beyond the cell, and a real sample's impurities, voids and surfaces are left out.", "known_error": "It narrowly missed our bar on 93 measured amorphous metals with under 40% of Mn, Fe and Co. It was about 10% low on average, and the root-mean-square error of the logarithm was 26% (32% among films), against 53% for one constant. By a split made afterwards, the 71 that are based on transition metals give 21% against 28%, with 83% of clearly different pairs in the right order, where our bar is 85%. All ten that measure over 300 µΩ cm came out at 0.4 to 0.7 of that. Only one of the 93 held nitrogen, and none was a boride or phosphide of an early transition metal.", "numerical_tests": "In tests on other cells, a 4×4×4 mesh moved seven resistivities by −2 to +7%. In PBEsol, 200 atoms moved three glasses' by about 1%, and raised a better conductor's by 19%. Our own sum on VASP's matrix elements agreed within 3% in three cells, in r²SCAN and PBEsol.", "at_300_k_microohm_cm": 182.0, "its_standard_error_over_the_cells": 6.0, "by_cell_microohm_cm": {"1": 177.0, "2": 208.0, "3": 170.0, "4": 185.0, "5": 183.0, "6": 174.0}, "at_other_broadenings_microohm_cm": {"0.05 eV": 192.0, "0.2 eV": 176.0, "0.4 eV": 174.0}, "notes_on_the_results": {"cautions": ["Among the checked alloys that were calculated at 100 to 200 µΩ cm, one constant did as well as this method (22%), so a small difference from another such alloy may not be real."]}}, "thermal_conductivity": {"method": "The electrons' part is from the same Kubo–Greenwood sums, in r²SCAN without spin, by our plane-wave PAW DFT code. The vibrations' part is by the harmonic theory of Allen and Feldman, in r²SCAN without spin, by our plane-wave PAW DFT code. That relaxed the atoms of cells 1 and 2 again, and found the force constants by perturbation theory, at 500 eV and Γ with the levels smeared by 0.2 eV. They were interpolated to 4×4×4 wavevectors, and the theory's delta function was given a standard deviation of 0.82 to 0.83 meV. The structure is frozen at every temperature. Anharmonicity and the long free paths of sound waves are left out.", "known_error": "It failed our check on 17 totals from laboratories, with a root-mean-square error of the logarithm of 44%, against 42% for a guess from one resistivity for all. Without one paper's three Fe–Sn films, whose values are indirect, those are 27 and 39%. By a split made afterwards, the seven non-magnetic ones, all bulk glasses of Zr or Pd, give 9 and 15%, but are too few to judge by. The electrons' part has the resistivity's error. In five non-magnetic glasses the vibrations' part was 0.4 to 0.8 of what the measured total leaves after the Wiedemann–Franz law. Only room temperature was compared.", "total_at_300_k_w_per_m_k": 4.7, "electrons_part_at_300_k_w_per_m_k": 4.08, "their_lorenz_number_v2_per_k2": 2.47e-08, "vibrations_part_at_300_k_w_per_m_k": 0.62, "total_by_temperature_w_per_m_k": {"100 K": 1.78, "150 K": 2.55, "200 K": 3.28, "250 K": 4.0, "300 K": 4.7, "400 K": 6.07, "500 K": 7.42, "600 K": 8.76}}, "thermopower": {"method": "The same Kubo–Greenwood sums, in r²SCAN without spin, by our plane-wave PAW DFT code.", "known_error": "It isn't converged in the mesh or the broadening, and halving or doubling that flipped its sign in about a third of 270 alloys. In three papers' nine glasses, eight of them based on Ca or Ga, its sign was right, and its root-mean-square error was 4 µV/K, against 6 for guessing zero. It didn't follow their changes with composition.", "at_300_k_microvolt_per_k": 2.8, "its_standard_error_over_the_cells": 1.0, "at_other_broadenings_microvolt_per_k": {"0.05 eV": 2.5, "0.2 eV": 1.8}}, "density_of_states": {"method": "Our sums over the same levels, in r²SCAN without spin, by our plane-wave PAW DFT code, each broadened by exp(−x²/s²) with s = 0.15 eV, and counting both spins.", "known_error": "It wasn't checked against measurements. A measured Sommerfeld coefficient is larger than the bare one, by the electrons' coupling to vibrations and spins.", "at_the_fermi_level_per_ev_and_atom": 0.48, "bare_sommerfeld_coefficient_mj_per_k2_and_mole_of_atoms": 1.1, "by_depth_below_the_fermi_level_per_ev_and_atom": {"0.5 eV": 0.67, "1 eV": 0.99, "1.5 eV": 1.37, "2 eV": 1.34, "2.5 eV": 1.25, "3 eV": 1.3, "3.5 eV": 1.2, "4 eV": 0.93, "4.5 eV": 0.77, "5 eV": 0.59, "5.5 eV": 0.42, "6 eV": 0.34, "6.5 eV": 0.29, "7 eV": 0.23, "7.5 eV": 0.2, "8 eV": 0.18}}, "thermodynamics": {"method": "Our harmonic sums over the modes of cells 1 and 2, in r²SCAN without spin, by our plane-wave PAW DFT code, at constant volume and with no part for electrons or spins.", "known_error": "They weren't checked against measurements. They leave out anharmonicity, expansion, the glass transition and the configurational entropy.", "heat_capacity_j_per_g_k": {"100 K": 0.175, "150 K": 0.249, "200 K": 0.301, "250 K": 0.338, "300 K": 0.364, "400 K": 0.396, "500 K": 0.414, "600 K": 0.424}, "vibrational_entropy_at_300_k_j_per_k_and_mole_of_atoms": 22.7, "zero_point_energy_mev_per_atom": 58.8}, "run_times": ["r²SCAN ground state and Kubo–Greenwood sums in our DFT code, 6 runs (100 atoms): 130 to 145 s each on 16 vCPUs (AMD EPYC).", "r²SCAN relaxation, perturbation theory and Allen–Feldman sums in our DFT code, 2 runs (100 atoms): 456 to 475 s each on 16 vCPUs (AMD EPYC)."]}